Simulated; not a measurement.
{"material": "amorphous Zr₀.₆La₀.₄O₁.₈ on Si", "family": "amorphous insulators on silicon, germanium and other cubic channels", "design": {"channel": "Si", "host": "Zr", "guest": "La", "share": 0.4, "nitrogen": 0}, "what": "one cell of amorphous Zr₀.₆La₀.₄O₁.₈", "formula": "La14Zr21O63", "method": "Quenched from the melt with the learned potential PET-MAD, which also gave the vibrations, and relaxed with its cell in r²SCAN (our DFT code). The gap with vibrations is from one snapshot, so its difference from the gap at rest is noisy. A gap is at Γ. It passes over one filled level for every 20 anions, and up to as many empty ones that are spread over fewer than ten atoms. The optical permittivity is from r²SCAN in VASP.", "check_against_measurements": {"summary": "This method failed its check, against internal photoemission from one group on 12 channels and photoemission from seven groups on silicon. Between channels, a change in the insulator's conduction edge over the channel's valence edge was 0.68 eV off (root mean square), where 0.5 was allowed and predicting no change gives 0.70. A change of insulator was 0.69 eV off for electrons, against 0.64, and 0.87 for holes, against 0.92. Without silica, both were about twice as far off as predicting no change. Against internal photoemission, the conduction edges of insulators other than silica lay 0.5 eV too low on silicon, on average, and 0.5 eV too high on germanium. Barriers for holes were 0.7 eV too high on average, and Al₂O₃'s and HfO₂'s on silicon 0.9 to 2.3 eV too high. Nine of the alloy channels weren't compared, SiGe among them. The channel's gap, which the barrier for electrons subtracts, is unchecked, as are the density, the permittivity and the bonds.", "properties": {}}, "caveats": ["By our own rule, a cell is partly crystallised if its cations' strongest Bragg peak is over half a perfect crystal's. Glassy ones have 0.15 to 0.4 of it, and some lie between.", "The hybrid's gaps of these glasses can miss those of real films by about 2 eV either way. Silica's is 9.9 eV against a measured 8.9 (Afanas'ev and Stesmans, 2000)."], "quench_ps": 14.1, "partly_crystallised": false, "density_g_cm3": 5.639, "optical_permittivity_zz": 4.365, "gap_ev": {"r2scan": 4.047, "hse06": 5.104, "dielectric_dependent_pbe0": 5.674, "dielectric_dependent_pbe0_with_vibrations": 5.438}, "cations": {"La": {"anions_around": 7.286, "median_bond_angstrom": 2.519}, "Zr": {"anions_around": 6.048, "median_bond_angstrom": 2.121}}, "largest_force_left_ev_angstrom": 0.042, "structure_from_learned_potential": {"lattice_angstrom": [[11.306, 0.0, 0.0], [0.0, 11.306, 0.0], [0.0, 0.0, 11.306]], "sites_fractional": [["O", 0.8068, 0.5943, 0.3435], ["O", 0.4944, 0.0648, 0.3632], ["O", 0.8874, 0.7193, 0.5271], ["O", 0.9456, 0.4854, 0.6735], ["La", 0.7049, 0.4091, 0.2917], ["Zr", 0.787, 0.6487, 0.0351], ["O", 0.7565, 0.0158, 0.0043], ["La", 0.8971, 0.132, 0.8723], ["Zr", 0.4986, 0.6866, 0.0869], ["O", 0.442, 0.25, 0.5183], ["O", 0.2751, 0.3184, 0.8507], ["La", 0.9246, 0.6712, 0.7316], ["O", 0.6755, 0.8016, 0.6215], ["O", 0.4722, 0.1865, 0.7541], ["O", 0.9038, 0.9938, 0.2948], ["La", 0.4606, 0.7862, 0.5576], ["O", 0.4919, 0.6733, 0.7348], ["O", 0.0778, 0.1445, 0.1632], ["La", 0.2839, 0.7405, 0.2969], ["Zr", 0.9214, 0.3896, 0.0724], ["O", 0.9289, 0.7206, 0.1174], ["O", 0.9476, 0.5412, 0.9471], ["Zr", 0.1704, 0.1569, 0.0139], ["O", 0.739, 0.4119, 0.8149], ["Zr", 0.0924, 0.9363, 0.7998], ["Zr", 0.6148, 0.5587, 0.7923], ["Zr", 0.62, 0.2771, 0.8223], ["O", 0.5999, 0.774, 0.4005], ["La", 0.6258, 0.1361, 0.5556], ["O", 0.9139, 0.3228, 0.2396], ["O", 0.2652, 0.8855, 0.7418], ["O", 0.6694, 0.7494, 0.1228], ["O", 0.0765, 0.9923, 0.614], ["La", 0.9464, 0.9079, 0.4861], ["Zr", 0.9773, 0.6237, 0.3057], ["Zr", 0.0879, 0.6459, 0.0263], ["Zr", 0.8716, 0.1642, 0.3533], ["O", 0.2896, 0.2669, 0.114], ["Zr", 0.8108, 0.3808, 0.6291], ["O", 0.7935, 0.3093, 0.4574], ["O", 0.063, 0.518, 0.4155], ["Zr", 0.7174, 0.6655, 0.4914], ["Zr", 0.3991, 0.9453, 0.0352], ["La", 0.3935, 0.4119, 0.0022], ["Zr", 0.3489, 0.0628, 0.4744], ["O", 0.087, 0.7573, 0.8724], ["O", 0.2949, 0.0504, 0.9216], ["O", 0.5745, 0.5695, 0.9729], ["O", 0.3144, 0.8996, 0.4321], ["O", 0.2838, 0.0272, 0.143], ["O", 0.2759, 0.133, 0.6333], ["O", 0.644, 0.3111, 0.6406], ["O", 0.4919, 0.4187, 0.8039], ["O", 0.5032, 0.9578, 0.8739], ["O", 0.0565, 0.7783, 0.3391], ["Zr", 0.3814, 0.03, 0.7648], ["La", 0.692, 0.8996, 0.8024], ["O", 0.3733, 0.4632, 0.5936], ["O", 0.7215, 0.5571, 0.6347], ["Zr", 0.3563, 0.3113, 0.6878], ["O", 0.2161, 0.5465, 0.947], ["O", 0.4715, 0.9887, 0.6063], ["O", 0.5571, 0.2639, 0.9951], ["O", 0.0479, 0.516, 0.1662], ["O", 0.0579, 0.0009, 0.9714], ["O", 0.3924, 0.7726, 0.974], ["O", 0.7071, 0.1193, 0.7772], ["O", 0.8053, 0.2617, 0.0083], ["O", 0.4964, 0.3158, 0.2729], ["O", 0.7985, 0.0604, 0.484], ["O", 0.0441, 0.2935, 0.9762], ["O", 0.9145, 0.9096, 0.7701], ["O", 0.9307, 0.2487, 0.6871], ["O", 0.7501, 0.6906, 0.8616], ["O", 0.277, 0.1678, 0.3488], ["O", 0.3991, 0.5797, 0.1728], ["La", 0.1313, 0.3155, 0.2903], ["Zr", 0.4037, 0.1637, 0.2242], ["O", 0.5216, 0.0548, 0.1209], ["O", 0.0314, 0.1864, 0.4413], ["O", 0.7183, 0.1696, 0.2462], ["O", 0.1748, 0.3423, 0.6207], ["La", 0.046, 0.9315, 0.165], ["O", 0.5869, 0.5147, 0.4263], ["Zr", 0.4431, 0.4047, 0.4293], ["La", 0.6274, 0.9171, 0.2648], ["Zr", 0.0863, 0.1736, 0.6183], ["La", 0.2938, 0.6874, 0.8054], ["O", 0.7757, 0.4918, 0.1122], ["O", 0.1744, 0.7634, 0.1237], ["O", 0.452, 0.8376, 0.188], ["O", 0.0977, 0.128, 0.799], ["La", 0.0905, 0.4137, 0.8081], ["O", 0.2993, 0.6626, 0.4862], ["O", 0.1531, 0.5893, 0.6906], ["Zr", 0.6781, 0.1518, 0.0759], ["Zr", 0.2026, 0.5214, 0.532], ["O", 0.2793, 0.4344, 0.3767]]}, "structure_after_r2scan": {"lattice_angstrom": [[11.286, -0.063, -0.208], [-0.063, 11.162, -0.201], [-0.208, -0.201, 11.387]], "sites_fractional": [["O", 0.8039, 0.5934, 0.342], ["O", 0.496, 0.0684, 0.3689], ["O", 0.8911, 0.7202, 0.5256], ["O", 0.9461, 0.4846, 0.678], ["La", 0.6997, 0.4074, 0.2865], ["Zr", 0.7811, 0.649, 0.0344], ["O", 0.7604, 0.007, 0.9953], ["La", 0.8988, 0.1259, 0.8656], ["Zr", 0.5054, 0.6919, 0.0943], ["O", 0.4412, 0.2498, 0.5254], ["O", 0.2784, 0.3197, 0.8491], ["La", 0.9234, 0.6785, 0.7292], ["O", 0.6829, 0.8019, 0.6225], ["O", 0.4744, 0.1894, 0.7611], ["O", 0.8892, 0.9892, 0.2827], ["La", 0.4604, 0.7847, 0.5566], ["O", 0.4999, 0.6871, 0.7383], ["O", 0.0771, 0.1418, 0.1642], ["La", 0.2848, 0.7358, 0.2948], ["Zr", 0.9179, 0.3882, 0.0697], ["O", 0.9307, 0.7221, 0.1125], ["O", 0.9488, 0.5345, 0.9488], ["Zr", 0.1701, 0.1521, 0.0197], ["O", 0.7431, 0.424, 0.8186], ["Zr", 0.1025, 0.9379, 0.7993], ["Zr", 0.6188, 0.5645, 0.7905], ["Zr", 0.629, 0.2844, 0.8314], ["O", 0.6024, 0.7782, 0.4024], ["La", 0.6275, 0.1319, 0.5642], ["O", 0.91, 0.32, 0.2363], ["O", 0.2694, 0.8787, 0.7336], ["O", 0.6771, 0.7576, 0.1307], ["O", 0.0781, 0.9878, 0.6117], ["La", 0.9451, 0.9081, 0.4782], ["Zr", 0.9747, 0.6185, 0.3049], ["Zr", 0.0888, 0.6452, 0.0232], ["Zr", 0.8637, 0.1631, 0.3489], ["O", 0.2897, 0.2719, 0.1195], ["Zr", 0.8091, 0.3827, 0.6276], ["O", 0.786, 0.3049, 0.4556], ["O", 0.0612, 0.5127, 0.4138], ["Zr", 0.7164, 0.6659, 0.4901], ["Zr", 0.3969, 0.9424, 0.0352], ["La", 0.3941, 0.4115, 0.0067], ["Zr", 0.3497, 0.0657, 0.4758], ["O", 0.0929, 0.7591, 0.8748], ["O", 0.2798, 0.0336, 0.9144], ["O", 0.5881, 0.583, 0.9737], ["O", 0.3185, 0.8991, 0.4268], ["O", 0.2856, 0.0361, 0.1362], ["O", 0.2762, 0.1313, 0.6351], ["O", 0.644, 0.3144, 0.6484], ["O", 0.4959, 0.4237, 0.8093], ["O", 0.5012, 0.9647, 0.8843], ["O", 0.053, 0.7772, 0.3363], ["Zr", 0.3819, 0.0324, 0.7676], ["La", 0.6858, 0.896, 0.8054], ["O", 0.3763, 0.469, 0.6007], ["O", 0.7244, 0.5605, 0.6354], ["Zr", 0.3605, 0.3142, 0.6913], ["O", 0.2165, 0.5462, 0.9484], ["O", 0.4718, 0.988, 0.6124], ["O", 0.555, 0.2649, 0.9957], ["O", 0.0495, 0.5152, 0.1668], ["O", 0.0538, 0.0038, 0.9688], ["O", 0.3956, 0.767, 0.9756], ["O", 0.7025, 0.1187, 0.7764], ["O", 0.7941, 0.2605, 0.9929], ["O", 0.4974, 0.3184, 0.2822], ["O", 0.7763, 0.0482, 0.4593], ["O", 0.041, 0.2886, 0.979], ["O", 0.9216, 0.9116, 0.7676], ["O", 0.927, 0.2457, 0.6818], ["O", 0.7554, 0.6959, 0.8618], ["O", 0.2771, 0.1656, 0.3496], ["O", 0.4102, 0.5762, 0.1709], ["La", 0.1292, 0.3133, 0.291], ["Zr", 0.4045, 0.1636, 0.2293], ["O", 0.5212, 0.0559, 0.1246], ["O", 0.0243, 0.1735, 0.4412], ["O", 0.7154, 0.171, 0.2328], ["O", 0.1765, 0.3407, 0.6189], ["La", 0.0294, 0.9262, 0.1556], ["O", 0.5884, 0.5185, 0.431], ["Zr", 0.4457, 0.406, 0.4388], ["La", 0.6378, 0.9295, 0.2776], ["Zr", 0.0857, 0.1714, 0.6179], ["La", 0.2975, 0.6842, 0.8041], ["O", 0.7763, 0.4921, 0.113], ["O", 0.1757, 0.7684, 0.1256], ["O", 0.4504, 0.8415, 0.1896], ["O", 0.0978, 0.1307, 0.7958], ["La", 0.0895, 0.4096, 0.8105], ["O", 0.2943, 0.6635, 0.4886], ["O", 0.1518, 0.5877, 0.6903], ["Zr", 0.6745, 0.1421, 0.0639], ["Zr", 0.2016, 0.5202, 0.5339], ["O", 0.2823, 0.4335, 0.3802]]}, "run_times": ["r²SCAN and HSE06 on the channel's crystal in our DFT code (8 atoms): 26 s on 16 vCPUs (Intel Xeon).", "melt, quench and vibrations of the glass with PET-MAD, 6 runs (98 atoms): 708 to 824 s each on 4 vCPUs (Intel Xeon).", "r²SCAN relaxation of the glass in our DFT code, 6 runs (98 atoms): 171 to 575 s each on 16 vCPUs (AMD EPYC, Intel Xeon).", "levels of the glass in our DFT code, once with HSE06 and twice with dielectric-dependent PBE0, 6 runs (98 atoms): 228 to 655 s each on 16 vCPUs (AMD EPYC, Intel Xeon).", "melt and quench of the insulator on the channel with PET-MAD, 10 runs (216 atoms): 829 to 1,360 s each on 16 vCPUs (AMD EPYC, Intel Xeon).", "r²SCAN relaxation of the stack in our DFT code, 10 runs (216 atoms): 120 to 370 s each on 16 vCPUs (AMD EPYC, Intel Xeon)."]}